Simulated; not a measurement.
{"formula": "FeO", "space_group": "P2_1/m", "property": "the elastic constants, and the bulk, shear and Young's moduli", "method": {"name": "small strains, starting from the crystal as relaxed in vdW-DF2", "program": "VASP 6.6.1", "run_in": "vdW-DF2", "as_run": ["VASP strained the relaxed crystal, in vdW-DF2."], "in_general": "The cell is strained slightly along each independent direction, its atoms are relaxed, and the elastic constants are read from the stresses, in the ground state's own method and magnetic order. The moduli are Hill's means for a dense polycrystal at 0 K. They say how a perfect crystal gives at first, and nothing of when it yields or breaks. Our DFT code, VASP or ABINIT gives the forces and stresses, and our own scripts fit the constants to them. Outside our DFT code they also relax the atoms, and they correct VASP's stress for its cutoff.", "caveats": ["The ground state's runs didn't search the filling of the open d or f shell, so a state of lower energy, perhaps with a gap, may have been missed.", "Real wüstite lacks some of its Fe. This is ideal FeO, starting from the slightly rhombohedral cell that was measured at 10 K."]}, "notes": ["VASP strained the relaxed crystal, in vdW-DF2."], "structure": {"cell": {"a": 3.059, "b": 3.059, "c": 4.514, "beta": 90.25}, "sites": [["Fe", "2e", 0.248, 0.25, 0.2251], ["O", "2e", 0.2514, 0.25, 0.7339]], "relaxed_in": "vdW-DF2", "starting_structure": "a measured one from the Crystallography Open Database"}, "values": {"bulk_modulus_in_GPa": null, "shear_modulus_in_GPa": null, "Young's_modulus_in_GPa": null}, "notes_on_the_results": {"notes": ["Stiffness: no result. A strained cell's calculation didn't finish."]}, "run_times": {"this_calculation": ["The learned potential PET-OMat, finite-difference Hessian to precondition DFT's relaxation, 5 runs (8 atoms): 11 s each on 4 vCPUs (AMD EPYC), summing to 55 s.", "VASP, vdW-DF2 relaxation in a fixed cell for the elastic constants, 4 runs (8 atoms, 3,872 k-points, spin-polarised, 5 steps): 3.5 to 5.9 h each on 16 vCPUs, summing to 18 h.", "VASP, vdW-DF2 relaxation in a fixed cell for the elastic constants, unfinished (8 atoms, 3,872 k-points, spin-polarised): 6.0 h on 16 vCPUs (AMD EPYC).", "Together these used 384 vCPU-hours."]}}